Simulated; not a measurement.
{"formula": "Mg3Ni2Si4", "space_group": "C2/m", "property": "relaxed structure and formation energy", "method": {"name": "r²SCAN", "program": "dft", "known_error": "On alloys and other crystals with few anions or none in our tests, it missed measured formation enthalpies by 0.05 eV per atom and volumes by 1.5% on average. Its competing phases and elements may have used any of our builds. Put on one zero, their energies agreed within 0.13 meV per atom in nine of ten, but about one magnetic run in fifty ended in another state."}, "notes": ["A learned potential took the relaxation's first steps, and DFT finished it. No distortion of lower symmetry was looked for, except any that an order of spins or orbitals brings, so the crystal may be unstable against one.", "The hull is built from a list of measured and predicted phases of these elements, in the same method. Most of those were relaxed by a learned potential and then loosely by DFT, which in a few left the potential's cell as it was.", "In our tests the cohesive energies of 22 transition metals missed by 0.4 eV per atom on average, and a compound carries its elements' errors in proportion.", "The states at the Fermi level are averaged over about 0.1 eV.", "A label such as Mg1 counts that element's sites, in the structure's order.", "The formation energy is relative to hcp Mg, ferromagnetic fcc Ni and diamond Si.", "Our list of phases has no other structure of this formula, so none was compared."], "values": {"formation_energy_eV_per_atom": -0.239, "energy_above_hull_meV_per_atom": 91, "cohesive_energy_eV_per_atom": 3.92, "band_gap_eV": 0.0, "states_at_fermi_level_per_eV_per_atom": 0.4, "unenhanced_sommerfeld_coefficient_mJ_per_K2_per_mol_of_atoms": 0.95, "density_g_per_cm3": 3.62, "volume_Å3_per_atom": 15.42, "magnetic_order": "none", "dimensions_of_bonding": 3, "is_polar": false, "nearest_neighbours_Å": {"Ni–Si": 2.24, "Mg–Ni": 2.71, "Mg–Si": 2.81}, "neighbours": {"Mg1": "8 Si (4 at 2.87, 2 at 2.90 and 2 at 3.01 Å), 4 Ni at 3.44 Å and 4 Mg at 3.47 Å", "Mg2": "4 Ni (1 at 2.71, 1 at 2.85 and 2 at 2.86 Å), 8 Si (5 at 2.81, 2 at 2.82 and 1 at 3.11 Å) and 3 Mg (1 at 3.12 and 2 at 3.47 Å)", "Ni": "4 Si (1 at 2.24, 2 at 2.26 and 1 at 2.33 Å) and 4 Mg (1 at 2.71, 1 at 2.85 and 2 at 2.86 Å)", "Si1": "3 Ni (2 at 2.26 and 1 at 2.33 Å), 1 Si at 2.47 Å and 6 Mg (4 at 2.81, 1 at 3.01 and 1 at 3.11 Å)", "Si2": "1 Ni at 2.24 Å, 2 Si at 2.43 Å and 6 Mg at 2.81 to 2.90 Å"}, "shortest_distances_of_other_pairs_Å": {"Ni–Ni": 2.91}, "lowest_mixture_of_other_formulas": [{"formula": "MgNi3Si6", "space_group": "R-3m", "share_of_atoms": 0.417, "formation_energy_eV_per_atom": -0.349, "structure_is_by_analogy": true}, {"formula": "Mg2Si", "space_group": "Fm-3m", "share_of_atoms": 0.292, "formation_energy_eV_per_atom": -0.204, "structure_is_from": "the Materials Project"}, {"formula": "MgNiSi", "space_group": "Pnma", "share_of_atoms": 0.292, "formation_energy_eV_per_atom": -0.431, "structure_is_by_analogy": true}], "energy_above_that_mixture_meV_per_atom": 91}, "structure": {"cell": {"a": 9.701, "b": 3.968, "c": 7.483, "beta": 105.49}, "sites": [["Mg", "2a", 0, 0, 0], ["Mg", "4i", 0.3835, 0, 0.3107], ["Ni", "4i", 0.3149, 0, 0.6393], ["Si", "4i", 0.0946, 0, 0.418], ["Si", "4i", 0.2776, 0, 0.9223]], "relaxed_in": "r²SCAN", "before_relaxation": {"source": "a calculated one from the Alexandria database", "space_group": "C2/m", "cell": {"a": 9.693, "b": 4.06, "c": 7.471, "beta": 105.65}, "sites": [["Mg", "2a", 0, 0, 0], ["Mg", "4i", 0.3826, 0, 0.3086], ["Ni", "4i", 0.3155, 0, 0.6387], ["Si", "4i", 0.0934, 0, 0.4156], ["Si", "4i", 0.2753, 0, 0.9241]]}}, "notes_on_the_results": {"notes": ["No lower state came from starting with parallel or opposed spins."]}, "run_times": {"relaxation_and_ground_state": ["The learned potential PET-OMat, first guess at the structure, which DFT may not use (9 atoms): 7 s on 4 vCPUs (AMD EPYC).", "r²SCAN single point, 4 runs (9 atoms): from 14 s (240 k-points, light settings) to 30 s (72 k-points, spin-polarised) on 4 vCPUs (Intel Xeon), summing to 72 s.", "r²SCAN single point, 9 runs: from 4 s (9 atoms, 240 k-points, spin-polarised, light settings) to 16 s (18 atoms, 120 k-points, spin-polarised, light settings) on 16 vCPUs, summing to 97 s.", "r²SCAN relaxation, 2 runs (9 atoms, 6 steps): 13 s (288 k-points) and 29 s (750 k-points) on 16 vCPUs (Intel Xeon).", "r²SCAN single point with band energies (9 atoms, 384 k-points, bands at 451 k-points): 14 s on 16 vCPUs (Intel Xeon).", "Together these used 46 vCPU-minutes."]}}